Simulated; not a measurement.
{"formula": "InTaO4", "space_group": "P2/c", "property": "relaxed structure and ground state", "method": {"name": "LAK", "program": "VASP 6.6.1", "in_general": "The crystal is relaxed with density functional theory in VASP, a plane-wave PAW code, using LAK, a meta-GGA functional, with spin. DFT starts from a learned potential's guess (PET-MAD or PET-OMat) where that lies near the starting structure, and from the starting structure too where the guess goes far. A few collinear magnetic orders are tried wherever a moment survives, and the relaxation keeps the starting symmetry unless such an order lowers it. All this is at 0 K, for perfectly ordered crystals, without zero-point energy, spin–orbit coupling, a Hubbard U or long-range dispersion forces. VASP gives the energies, forces and stresses, and our own optimiser moves the atoms and the cell, with the stress corrected for the finite cutoff."}, "values": {"volume_Å3_per_atom": 12.35, "density_g_per_cm3": 8.06, "formation_energy_eV_per_atom": -2.747, "band_gap_eV": 4.4, "least_direct_gap_eV": 4.58, "magnetic_order": "none"}, "structure": {"cell": {"a": 4.872, "b": 5.845, "c": 5.206, "beta": 91.33}, "sites": [["In", "2e", 0, 0.1778, 0.25], ["Ta", "2f", 0.5, 0.6737, 0.25], ["O", "4g", 0.2408, 0.1209, 0.6], ["O", "4g", 0.2866, 0.3966, 0.0626]], "relaxed_in": "LAK", "starting_structure": "a measured one from the Crystallography Open Database", "before_relaxation": {"space_group": "P2/c", "cell": {"a": 4.83, "b": 5.775, "c": 5.157, "beta": 91.43}, "sites": [["In", "2e", 0, 0.1784, 0.25], ["Ta", "2f", 0.5, 0.674, 0.25], ["O", "4g", 0.2398, 0.1191, 0.5986], ["O", "4g", 0.2848, 0.397, 0.0632]]}}, "measured": ["Measured at an unlisted temperature: a = 4.830 Å, b = 5.775 Å, c = 5.157 Å and β = 91.43° (Malingowski et al., Inorganic Chemistry, 2012; COD 4329321). The relaxed volume is 3.1% larger. In the measured cell, the relaxed fractional coordinates put every atom within 0.02 Å of its measured place."], "notes_on_the_results": {"notes": ["Relaxed InTaO₄: space group P2/c, 12 atoms in the primitive cell, 12.35 Å³ per atom, 8.06 g/cm³", "Neighbours: In has 6 O (2 at 2.14, 2 at 2.17 and 2 at 2.25 Å) [InO₆ octahedron, angles 78 to 107°]. Ta has 6 O (2 at 1.90, 2 at 1.99 and 2 at 2.15 Å) [TaO₆ octahedron, uneven bonds, angles 74 to 102°]. O1 has 1 Ta at 1.90 Å and 2 In at 2.17 and 2.25 Å. O2 has 2 Ta at 1.99 and 2.15 Å and 1 In at 2.14 Å. The shortest Ta–Ta distance is 3.30 Å, In–In 3.33 Å and In–Ta 3.63 Å.", "Formation energy: −2.747 eV per atom, from tetragonal In (space group I4/mmm), bcc Ta (space group Im-3m) and O₂ molecules.", "Magnetism: no moments survive from a start with parallel spins.", "Band gap (LAK): 4.40 eV, indirect, from a point near k = (0.33, 0, −0.26) to a point near k = (0.1, 0, 0.42). The least direct gap is 4.58 eV, at a point near k = (0.06, 0, 0.37). Here k is in the reciprocal axes of the conventional cell."]}, "run_times": {"this_calculation": ["VASP, LAK single point, 2 runs (12 atoms): 3.3 min (36 k-points, spin-polarised, light settings) and 4.7 min (150 k-points) on 4 vCPUs (AMD EPYC).", "The learned potential PET-OMat, finite-difference Hessian to precondition DFT's relaxation (12 atoms): 8 s on 4 vCPUs (Intel Xeon).", "VASP, LAK relaxation (12 atoms, 36 k-points, 4 steps): 3.5 min on 16 vCPUs (Intel Xeon).", "VASP, LAK single point with band energies (12 atoms, 72 k-points, bands at 190 k-points): 4.8 min on 16 vCPUs (AMD EPYC).", "Together these used 2.8 vCPU-hours."]}}